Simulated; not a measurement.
{"formula": "IrAs3", "space_group": "Im-3", "property": "relaxed structure and ground state", "method": {"name": "r²SCAN0", "program": "dft", "in_general": "The crystal is relaxed with density functional theory in a plane-wave PAW code, using r²SCAN0, a hybrid of r²SCAN with a quarter of exact exchange, with spin. DFT starts from a learned potential's guess (PET-MAD or PET-OMat) where that lies near the starting structure, and from the starting structure too where the guess goes far. A few collinear magnetic orders are tried wherever a moment survives, and the relaxation keeps the starting symmetry unless such an order lowers it. All this is at 0 K, for perfectly ordered crystals, without zero-point energy, spin–orbit coupling, a Hubbard U or long-range dispersion forces. Here r²SCAN relaxes each crystal first and searches its magnetic orders. r²SCAN0 then relaxes it again on a coarser k-mesh, and its energy is corrected to the usual mesh by the change that r²SCAN shows between the two. In HSE06, where we tested it, that leaves an error of about 2 meV per atom in an insulator, and up to 20 in a metal. Where both functionals give a crystal no moments and a gap of over 0.15 eV, and r²SCAN shows that the coarser mesh displaces its structure, that is corrected in the same way."}, "structure": {"cell": {"a": 8.441}, "sites": [["Ir", "8c", 0.25, 0.25, 0.25], ["As", "24g", 0, 0.1446, 0.3486]], "relaxed_in": "r²SCAN0", "starting_structure": "a measured one from the Crystallography Open Database", "before_relaxation": {"space_group": "Im-3", "cell": {"a": 8.467}, "sites": [["Ir", "8c", 0.25, 0.25, 0.25], ["As", "24g", 0, 0.1454, 0.3477]]}}, "values": {"volume_Å3_per_atom": 18.8, "density_g_per_cm3": 9.21, "formation_energy_eV_per_atom": -0.645, "band_gap_eV": 1.43, "least_direct_gap_eV": 1.63, "magnetic_order": "none"}, "measured": ["Measured at an unlisted temperature: a = 8.467 Å (Acta Chemica Scandinavica A 28, 99, 1974; COD 9016517). The relaxed volume is 0.9% smaller. In the measured cell, the relaxed fractional coordinates put every atom within 0.01 Å of its measured place."], "notes_on_the_results": {"notes": ["Relaxed IrAs₃: space group Im-3, 16 atoms in the primitive cell, 18.80 Å³ per atom, 9.21 g/cm³", "Neighbours: Ir has 6 As at 2.44 Å [IrAs₆ octahedron, angles 84 to 96°]. As has 2 Ir at 2.44 Å and 2 As at 2.44 and 2.56 Å.", "Formation energy: −0.645 eV per atom, from fcc Ir (space group Fm-3m) and grey As (space group R-3m).", "Magnetism: no moments. No lower state with moments came from a search in r²SCAN, or from a start with high spins in r²SCAN0.", "r²SCAN had relaxed the crystal to 19.29 Å³ per atom.", "Band gap (r²SCAN0): 1.43 eV, indirect, from Γ to P. The least direct gap is 1.63 eV, at Γ. On this structure r²SCAN's gap is 0.43 eV, and its least direct gap is 0.49 eV."]}, "run_times": {"this_calculation": ["r²SCAN single point, 7 runs (16 atoms): from 6 s (32 k-points, light settings) to 26 s (6×6×6 k-mesh) on 4 vCPUs, summing to 1.7 min.", "r²SCAN relaxation (16 atoms, 4×4×4 k-mesh, 5 steps): 26 s on 4 vCPUs (Intel Xeon).", "r²SCAN0 single point, 3 runs (16 atoms): from 26 s (3×3×3 k-mesh) to 47 s (3×3×3 k-mesh, spin-polarised) on 16 vCPUs, summing to 1.7 min.", "r²SCAN0 single point (16 atoms, 3×3×3 k-mesh, spin-polarised): 72 s on 16 vCPUs (AMD EPYC).", "r²SCAN0 relaxation (16 atoms, 3×3×3 k-mesh, 5 steps): 42 s on 16 vCPUs (AMD EPYC).", "r²SCAN single point with band energies (16 atoms, 5×5×5 k-mesh, bands at 36 k-points): 6 s on 16 vCPUs (AMD EPYC).", "r²SCAN single point with band energies (16 atoms, 5×5×5 k-mesh, bands at 4 k-points): 16 s on 4 vCPUs (Intel Xeon).", "Together these used 69 vCPU-minutes."]}}